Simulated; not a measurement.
{"material": "amorphous AlGaO₃ on GaN", "family": "amorphous insulators on GaN and silicon carbide", "design": {"channel": "GaN", "host": "Ga", "guest": "Al", "share": 0.5, "nitrogen": 0}, "what": "one periodic stack of amorphous AlGaO₃ and GaN(0001), with two interfaces", "formula": "Al26Ga146H18N120O87", "method": "Quenched from the melt with the learned potential PET-MAD, and partly relaxed in r²SCAN with the channel's inner planes held. The barriers use this stack's line-up, HSE06 edges for the channel, and dielectric-dependent PBE0 edges for the vibrating glass. The channel is two mirrored halves, whose backs are capped with hydrogen and face each other across a gap.", "check_against_measurements": {"summary": "Barriers for holes were compared with 18 photoemission values from three groups, mostly of simple oxides on GaN. A change of insulator within one group's values was 0.63 eV off, against 1.03 eV for predicting no change, but among the metal oxides alone it was hardly better than predicting no change. Barriers for electrons failed the same check (1.6 eV off, no better than no change), and oxynitrides, the interface's own dipole and the other properties are unchecked.", "properties": {"barrier for holes": {"bar": "missed, with an error in a change of 0.63 eV, where 0.5 was allowed and predicting no change gives 1.03", "least_change_taken_as_resolved": "0.65 eV"}}, "failed": {"barrier for electrons": "an error in a change of 1.63 eV, against a bar of 0.50 and 1.60 for predicting no change"}}, "caveats": ["The hybrid's gaps of these glasses can miss those of real films by about 2 eV either way. Silica's is 9.9 eV against a measured 8.9 (Afanas'ev and Stesmans, 2000), and MgO's barriers on GaN are 2.3 eV for holes and 0.1 for electrons, against a measured 1.2 and 2.8 (Supardan and colleagues, 2019)."], "caution": "Some of these results are doubtful; see the notes after them.", "against_photoemission": "This very pair wasn't compared. In the check's Al₂O₃ on GaN, the insulator's conduction edge over the channel's valence edge is 0.13 eV above the median of 3 series of measurements (whose values span 0.8 eV), and the barrier for holes is within 0.1 eV of the median of 2 series of measurements (whose values span 0.8 eV). In the check's Al₀.₆₄Ti₀.₃₆O₁.₆₈ on GaN, the insulator's conduction edge over the channel's valence edge is 1.55 eV above one group's measured value, and the barrier for holes is 0.66 eV above one group's measured value. In the check's Ga₂O₃ on GaN, the insulator's conduction edge over the channel's valence edge is 0.38 eV below one group's measured value, and the barrier for holes is within 0.1 eV of one group's measured value. This design may miss by another amount.", "quench_ps": 14.1, "barriers_ev": {"electrons": 0.926, "holes": 1.747}, "r2scan_gap_at_one_k_point_ev": 1.865, "largest_force_left_ev_angstrom": 0.118, "structure_from_learned_potential": {"lattice_angstrom": [[9.567, 5.524, 0.0], [-9.567, 5.524, 0.0], [0.0, 0.0, 47.238]], "sites_fractional": [["Ga", 0.99, 0.4966, 0.5946], ["Ga", 0.1658, 0.8335, 0.5939], ["Ga", 0.0041, 0.0011, 0.5956], ["Ga", 0.1595, 0.3329, 0.5934], ["Ga", 0.3292, 0.6635, 0.5934], ["Ga", 0.3345, 0.1686, 0.5909], ["Ga", 0.4926, 0.5012, 0.5906], ["Ga", 0.6656, 0.8294, 0.5942], ["Ga", 0.4959, 0.9961, 0.5942], ["Ga", 0.6608, 0.3337, 0.5932], ["Ga", 0.8334, 0.6678, 0.5939], ["Ga", 0.827, 0.1615, 0.5934], ["N", 0.1597, 0.6626, 0.5812], ["N", 0.3327, 0.9979, 0.5794], ["N", 0.1656, 0.1698, 0.58], ["N", 0.3241, 0.4982, 0.5788], ["N", 0.4994, 0.8306, 0.5804], ["N", 0.4987, 0.3367, 0.5785], ["N", 0.6662, 0.6665, 0.5803], ["N", 0.8334, 0.9976, 0.5813], ["N", 0.6613, 0.1648, 0.5812], ["N", 0.8284, 0.4999, 0.5799], ["N", 0.9997, 0.8327, 0.5805], ["N", 0.9908, 0.3301, 0.5805], ["Ga", 0.1655, 0.666, 0.5394], ["Ga", 0.3334, 0.9991, 0.5385], ["Ga", 0.166, 0.1671, 0.5389], ["Ga", 0.3315, 0.4998, 0.5382], ["Ga", 0.5003, 0.833, 0.5391], ["Ga", 0.5002, 0.3337, 0.538], ["Ga", 0.6673, 0.6672, 0.5388], ["Ga", 0.8339, 0.9996, 0.5395], ["Ga", 0.6658, 0.1664, 0.5392], ["Ga", 0.833, 0.5004, 0.5389], ["Ga", 0.0002, 0.8335, 0.5392], ["Ga", 0.9989, 0.3333, 0.5391], ["N", 0.0, 0.5, 0.5254], ["N", 0.1667, 0.8333, 0.5254], ["N", 0.0, 0.0, 0.5254], ["N", 0.1667, 0.3333, 0.5254], ["N", 0.3333, 0.6667, 0.5254], ["N", 0.3333, 0.1667, 0.5254], ["N", 0.5, 0.5, 0.5254], ["N", 0.6667, 0.8333, 0.5254], ["N", 0.5, 0.0, 0.5254], ["N", 0.6667, 0.3333, 0.5254], ["N", 0.8333, 0.6667, 0.5254], ["N", 0.8333, 0.1667, 0.5254], ["Ga", 0.0, 0.5, 0.484], ["Ga", 0.1667, 0.8333, 0.484], ["Ga", 0.0, 0.0, 0.484], ["Ga", 0.1667, 0.3333, 0.484], ["Ga", 0.3333, 0.6667, 0.484], ["Ga", 0.3333, 0.1667, 0.484], ["Ga", 0.5, 0.5, 0.484], ["Ga", 0.6667, 0.8333, 0.484], ["Ga", 0.5, 0.0, 0.484], ["Ga", 0.6667, 0.3333, 0.484], ["Ga", 0.8333, 0.6667, 0.484], ["Ga", 0.8333, 0.1667, 0.484], ["N", 0.1667, 0.6667, 0.4704], ["N", 0.3333, 1.0, 0.4704], ["N", 0.1667, 0.1667, 0.4704], ["N", 0.3333, 0.5, 0.4704], ["N", 0.5, 0.8333, 0.4704], ["N", 0.5, 0.3333, 0.4704], ["N", 0.6667, 0.6667, 0.4704], ["N", 0.8333, 1.0, 0.4704], ["N", 0.6667, 0.1667, 0.4704], ["N", 0.8333, 0.5, 0.4704], ["N", 0.0, 0.8333, 0.4704], ["N", 1.0, 0.3333, 0.4704], ["Ga", 0.1667, 0.6667, 0.429], ["Ga", 0.3333, 1.0, 0.429], ["Ga", 0.1667, 0.1667, 0.429], ["Ga", 0.3333, 0.5, 0.429], ["Ga", 0.5, 0.8333, 0.429], ["Ga", 0.5, 0.3333, 0.429], ["Ga", 0.6667, 0.6667, 0.429], ["Ga", 0.8333, 1.0, 0.429], ["Ga", 0.6667, 0.1667, 0.429], ["Ga", 0.8333, 0.5, 0.429], ["Ga", 0.0, 0.8333, 0.429], ["Ga", 1.0, 0.3333, 0.429], ["N", 0.0, 0.5, 0.4155], ["N", 0.1667, 0.8333, 0.4155], ["N", 0.0, 0.0, 0.4155], ["N", 0.1667, 0.3333, 0.4155], ["N", 0.3333, 0.6667, 0.4155], ["N", 0.3333, 0.1667, 0.4155], ["N", 0.5, 0.5, 0.4155], ["N", 0.6667, 0.8333, 0.4155], ["N", 0.5, 0.0, 0.4155], ["N", 0.6667, 0.3333, 0.4155], ["N", 0.8333, 0.6667, 0.4155], ["N", 0.8333, 0.1667, 0.4155], ["Ga", 0.0, 0.5, 0.374], ["Ga", 0.1667, 0.8333, 0.374], ["Ga", 0.0, 0.0, 0.374], ["Ga", 0.1667, 0.3333, 0.374], ["Ga", 0.3333, 0.6667, 0.374], ["Ga", 0.3333, 0.1667, 0.374], ["Ga", 0.5, 0.5, 0.374], ["Ga", 0.6667, 0.8333, 0.374], ["Ga", 0.5, 0.0, 0.374], ["Ga", 0.6667, 0.3333, 0.374], ["Ga", 0.8333, 0.6667, 0.374], ["Ga", 0.8333, 0.1667, 0.374], ["N", 0.1667, 0.6667, 0.3605], ["N", 0.3333, 1.0, 0.3605], ["N", 0.1667, 0.1667, 0.3605], ["N", 0.3333, 0.5, 0.3605], ["N", 0.5, 0.8333, 0.3605], ["N", 0.5, 0.3333, 0.3605], ["N", 0.6667, 0.6667, 0.3605], ["N", 0.8333, 1.0, 0.3605], ["N", 0.6667, 0.1667, 0.3605], ["N", 0.8333, 0.5, 0.3605], ["N", 0.0, 0.8333, 0.3605], ["N", 1.0, 0.3333, 0.3605], ["H", 0.3333, 1.0, 0.3389], ["H", 0.1667, 0.1667, 0.3389], ["H", 0.3333, 0.5, 0.3389], ["H", 0.5, 0.8333, 0.3389], ["H", 0.6667, 0.6667, 0.3389], ["H", 0.6667, 0.1667, 0.3389], ["H", 0.8333, 0.5, 0.3389], ["H", 0.0, 0.8333, 0.3389], ["H", 1.0, 0.3333, 0.3389], ["Ga", 0.009, 0.5014, 0.9984], ["Ga", 0.1705, 0.8309, 0.0034], ["Ga", 0.0094, 0.9976, 0.9968], ["Ga", 0.1687, 0.3267, 0.9974], ["Ga", 0.3412, 0.6702, 0.9995], ["Ga", 0.3385, 0.1661, 0.0021], ["Ga", 0.5076, 0.5028, 0.0025], ["Ga", 0.6724, 0.8305, 0.9991], ["Ga", 0.5058, 0.0014, 0.0018], ["Ga", 0.6675, 0.3286, 0.9968], ["Ga", 0.8366, 0.6636, 0.003], ["Ga", 0.8427, 0.174, 0.9965], ["N", 0.1722, 0.6645, 0.0144], ["N", 0.3379, 0.999, 0.0151], ["N", 0.1695, 0.1646, 0.0133], ["N", 0.3342, 0.4976, 0.012], ["N", 0.5083, 0.8351, 0.0138], ["N", 0.5062, 0.3328, 0.0142], ["N", 0.6728, 0.669, 0.0157], ["N", 0.8415, 0.0033, 0.01], ["N", 0.675, 0.1685, 0.0127], ["N", 0.8367, 0.4932, 0.0122], ["N", 0.0038, 0.8332, 0.0146], ["N", 0.0069, 0.3339, 0.0125], ["Ga", 0.167, 0.6655, 0.0552], ["Ga", 0.3342, 0.0001, 0.0558], ["Ga", 0.1662, 0.1664, 0.0545], ["Ga", 0.3323, 0.4991, 0.0542], ["Ga", 0.5012, 0.8332, 0.0549], ["Ga", 0.5016, 0.3332, 0.0551], ["Ga", 0.6675, 0.6677, 0.0559], ["Ga", 0.8348, 0.0011, 0.0531], ["Ga", 0.6689, 0.168, 0.0542], ["Ga", 0.8336, 0.4977, 0.0542], ["Ga", 0.0005, 0.8345, 0.0553], ["Ga", 0.0008, 0.3331, 0.0539], ["N", 0.0, 0.5, 0.0685], ["N", 0.1667, 0.8333, 0.0685], ["N", 0.0, 0.0, 0.0685], ["N", 0.1667, 0.3333, 0.0685], ["N", 0.3333, 0.6667, 0.0685], ["N", 0.3333, 0.1667, 0.0685], ["N", 0.5, 0.5, 0.0685], ["N", 0.6667, 0.8333, 0.0685], ["N", 0.5, 0.0, 0.0685], ["N", 0.6667, 0.3333, 0.0685], ["N", 0.8333, 0.6667, 0.0685], ["N", 0.8333, 0.1667, 0.0685], ["Ga", 0.0, 0.5, 0.11], ["Ga", 0.1667, 0.8333, 0.11], ["Ga", 0.0, 0.0, 0.11], ["Ga", 0.1667, 0.3333, 0.11], ["Ga", 0.3333, 0.6667, 0.11], ["Ga", 0.3333, 0.1667, 0.11], ["Ga", 0.5, 0.5, 0.11], ["Ga", 0.6667, 0.8333, 0.11], ["Ga", 0.5, 0.0, 0.11], ["Ga", 0.6667, 0.3333, 0.11], ["Ga", 0.8333, 0.6667, 0.11], ["Ga", 0.8333, 0.1667, 0.11], ["N", 0.1667, 0.6667, 0.1235], ["N", 0.3333, 1.0, 0.1235], ["N", 0.1667, 0.1667, 0.1235], ["N", 0.3333, 0.5, 0.1235], ["N", 0.5, 0.8333, 0.1235], ["N", 0.5, 0.3333, 0.1235], ["N", 0.6667, 0.6667, 0.1235], ["N", 0.8333, 1.0, 0.1235], ["N", 0.6667, 0.1667, 0.1235], ["N", 0.8333, 0.5, 0.1235], ["N", 0.0, 0.8333, 0.1235], ["N", 1.0, 0.3333, 0.1235], ["Ga", 0.1667, 0.6667, 0.1649], ["Ga", 0.3333, 1.0, 0.1649], ["Ga", 0.1667, 0.1667, 0.1649], ["Ga", 0.3333, 0.5, 0.1649], ["Ga", 0.5, 0.8333, 0.1649], ["Ga", 0.5, 0.3333, 0.1649], ["Ga", 0.6667, 0.6667, 0.1649], ["Ga", 0.8333, 1.0, 0.1649], ["Ga", 0.6667, 0.1667, 0.1649], ["Ga", 0.8333, 0.5, 0.1649], ["Ga", 0.0, 0.8333, 0.1649], ["Ga", 1.0, 0.3333, 0.1649], ["N", 0.0, 0.5, 0.1785], ["N", 0.1667, 0.8333, 0.1785], ["N", 0.0, 0.0, 0.1785], ["N", 0.1667, 0.3333, 0.1785], ["N", 0.3333, 0.6667, 0.1785], ["N", 0.3333, 0.1667, 0.1785], ["N", 0.5, 0.5, 0.1785], ["N", 0.6667, 0.8333, 0.1785], ["N", 0.5, 0.0, 0.1785], ["N", 0.6667, 0.3333, 0.1785], ["N", 0.8333, 0.6667, 0.1785], ["N", 0.8333, 0.1667, 0.1785], ["Ga", 0.0, 0.5, 0.2199], ["Ga", 0.1667, 0.8333, 0.2199], ["Ga", 0.0, 0.0, 0.2199], ["Ga", 0.1667, 0.3333, 0.2199], ["Ga", 0.3333, 0.6667, 0.2199], ["Ga", 0.3333, 0.1667, 0.2199], ["Ga", 0.5, 0.5, 0.2199], ["Ga", 0.6667, 0.8333, 0.2199], ["Ga", 0.5, 0.0, 0.2199], ["Ga", 0.6667, 0.3333, 0.2199], ["Ga", 0.8333, 0.6667, 0.2199], ["Ga", 0.8333, 0.1667, 0.2199], ["N", 0.1667, 0.6667, 0.2335], ["N", 0.3333, 1.0, 0.2335], ["N", 0.1667, 0.1667, 0.2335], ["N", 0.3333, 0.5, 0.2335], ["N", 0.5, 0.8333, 0.2335], ["N", 0.5, 0.3333, 0.2335], ["N", 0.6667, 0.6667, 0.2335], ["N", 0.8333, 1.0, 0.2335], ["N", 0.6667, 0.1667, 0.2335], ["N", 0.8333, 0.5, 0.2335], ["N", 0.0, 0.8333, 0.2335], ["N", 1.0, 0.3333, 0.2335], ["H", 0.3333, 1.0, 0.2551], ["H", 0.1667, 0.1667, 0.2551], ["H", 0.3333, 0.5, 0.2551], ["H", 0.5, 0.8333, 0.2551], ["H", 0.6667, 0.6667, 0.2551], ["H", 0.6667, 0.1667, 0.2551], ["H", 0.8333, 0.5, 0.2551], ["H", 0.0, 0.8333, 0.2551], ["H", 1.0, 0.3333, 0.2551], ["Ga", 0.3557, 0.4906, 0.9145], ["O", 0.4985, 0.7702, 0.8604], ["O", 0.1309, 0.2793, 0.9583], ["O", 0.2497, 0.2321, 0.7842], ["Ga", 0.7243, 0.3261, 0.7731], ["Ga", 0.7292, 0.7148, 0.6575], ["O", 0.4994, 0.0184, 0.9627], ["O", 0.0385, 0.2613, 0.7635], ["Al", 0.5671, 0.8609, 0.8271], ["O", 0.253, 0.0302, 0.9208], ["Al", 0.8895, 0.0001, 0.8421], ["O", 0.0516, 0.9871, 0.9586], ["Al", 0.5171, 0.3631, 0.9447], ["O", 0.8473, 0.7897, 0.9198], ["O", 0.0126, 0.4829, 0.7872], ["O", 0.0698, 0.1083, 0.9063], ["O", 0.7238, 0.4521, 0.7972], ["O", 0.8873, 0.3419, 0.8444], ["O", 0.0548, 0.0166, 0.763], ["O", 0.8421, 0.6741, 0.9645], ["Al", 0.1146, 0.4492, 0.7647], ["Ga", 0.5184, 0.8256, 0.9392], ["Al", 0.043, 0.8529, 0.7583], ["Al", 0.1999, 0.6734, 0.939], ["Ga", 0.4625, 0.1647, 0.7348], ["O", 0.1858, 0.2976, 0.7192], ["O", 0.6469, 0.3546, 0.6319], ["O", 0.4078, 0.8681, 0.8241], ["O", 0.0503, 0.8641, 0.8785], ["O", 0.2426, 0.0434, 0.6833], ["O", 0.5465, 0.5113, 0.9651], ["O", 0.6892, 0.2379, 0.8994], ["O", 0.5436, 0.342, 0.8705], ["O", 0.7894, 0.9957, 0.7423], ["O", 0.04, 0.0035, 0.6327], ["Ga", 0.485, 0.3526, 0.6468], ["O", 0.5542, 0.7357, 0.8052], ["O", 0.3366, 0.8477, 0.9226], ["Al", 0.4189, 0.2767, 0.7958], ["O", 0.3565, 0.7073, 0.9613], ["Ga", 0.2385, 0.9141, 0.7066], ["O", 0.7393, 0.0094, 0.8294], ["O", 0.644, 0.5212, 0.6686], ["O", 0.6409, 0.9867, 0.9214], ["O", 0.2124, 0.5627, 0.8332], ["O", 0.6828, 0.8317, 0.6346], ["Al", 0.4523, 0.4279, 0.8569], ["O", 0.5004, 0.9577, 0.6335], ["O", 0.75, 0.5003, 0.7369], ["O", 0.5176, 0.765, 0.7242], ["O", 0.5229, 0.6761, 0.9133], ["Ga", 0.03, 0.5112, 0.8246], ["O", 0.3055, 0.5296, 0.7659], ["O", 0.7814, 0.7988, 0.6914], ["O", 0.2043, 0.747, 0.871], ["O", 0.5282, 0.2762, 0.7029], ["O", 0.4197, 0.9844, 0.7268], ["Ga", 0.9844, 0.7755, 0.8128], ["O", 0.3566, 0.3294, 0.9267], ["O", 0.4901, 0.4784, 0.7141], ["Ga", 0.6686, 0.985, 0.6496], ["O", 0.0752, 0.4851, 0.7298], ["Al", 0.7635, 0.1845, 0.8266], ["O", 0.2937, 0.1606, 0.7338], ["O", 0.6111, 0.5904, 0.8675], ["O", 0.2096, 0.8589, 0.6325], ["Ga", 0.3112, 0.4843, 0.6514], ["O", 0.8174, 0.1507, 0.634], ["Ga", 0.0016, 0.7977, 0.9441], ["Al", 0.6211, 0.7475, 0.8809], ["Al", 0.1508, 0.0496, 0.7979], ["O", 0.8142, 0.4649, 0.6869], ["Al", 0.5548, 0.1893, 0.8745], ["O", 0.8532, 0.229, 0.9575], ["O", 0.6444, 0.5047, 0.9212], ["O", 0.4626, 0.4975, 0.6287], ["Al", 0.3327, 0.9819, 0.9482], ["Ga", 0.7157, 0.8852, 0.7128], ["O", 0.1371, 0.3621, 0.6319], ["Ga", 0.4356, 0.56, 0.7963], ["Ga", 0.3441, 0.2892, 0.7039], ["O", 0.0641, 0.704, 0.9177], ["O", 0.9709, 0.3256, 0.6867], ["O", 0.1455, 0.8828, 0.7909], ["O", 0.5212, 0.2355, 0.771], ["Ga", 0.726, 0.5723, 0.7702], ["O", 0.6021, 0.1575, 0.8399], ["O", 0.7628, 0.193, 0.7899], ["Ga", 0.1017, 0.2561, 0.8819], ["Al", 0.6947, 0.6638, 0.9442], ["Al", 0.6855, 0.499, 0.8866], ["O", 0.3909, 0.0387, 0.8715], ["O", 0.2729, 0.5362, 0.6846], ["Ga", 0.2013, 0.0262, 0.6468], ["Al", 0.0193, 0.6885, 0.878], ["Al", 0.4697, 0.8796, 0.7072], ["O", 0.3302, 0.3254, 0.6669], ["O", 0.8348, 0.6604, 0.6336], ["Al", 0.0432, 0.3638, 0.9412], ["O", 0.9856, 0.6504, 0.8374], ["Al", 0.9483, 0.9254, 0.8962], ["Al", 0.1376, 0.4111, 0.7039], ["O", 0.6326, 0.2989, 0.957], ["O", 0.0081, 0.1701, 0.8505], ["Ga", 0.8482, 0.1613, 0.7578], ["O", 0.3242, 0.6638, 0.6325], ["O", 0.8872, 0.7351, 0.7779], ["O", 0.7839, 0.2746, 0.7397], ["O", 0.6519, 0.7914, 0.9609], ["Al", 0.7945, 0.4931, 0.6506], ["O", 0.3443, 0.1593, 0.9631], ["O", 0.3633, 0.1704, 0.6289], ["O", 0.9885, 0.3173, 0.9029], ["O", 0.3, 0.3994, 0.8764], ["O", 0.2113, 0.5197, 0.9225], ["Ga", 0.8661, 0.3544, 0.8839], ["Al", 0.3318, 0.8153, 0.6473], ["O", 0.3294, 0.1196, 0.817], ["Ga", 0.2475, 0.9044, 0.8944], ["O", 0.0943, 0.8069, 0.7282], ["Al", 0.1942, 0.1484, 0.9384], ["Ga", 0.8941, 0.4156, 0.7144], ["O", 0.8559, 0.5207, 0.8828], ["Al", 0.3171, 0.7198, 0.85], ["O", 0.1781, 0.8282, 0.964], ["O", 0.3262, 0.8264, 0.6841], ["O", 0.5505, 0.5532, 0.7677], ["Ga", 0.9657, 0.323, 0.6486], ["Ga", 0.4072, 0.0267, 0.8324], ["Ga", 0.4553, 0.5852, 0.7377], ["Al", 0.1567, 0.1924, 0.7509], ["O", 0.6318, 0.9639, 0.6875], ["O", 0.4392, 0.4194, 0.8194], ["O", 0.8029, 0.8863, 0.8718], ["O", 0.0568, 0.5152, 0.9601], ["O", 0.9918, 0.9495, 0.8213], ["Al", 0.649, 0.4622, 0.7051], ["O", 0.9321, 0.461, 0.6332], ["Ga", 0.6741, 0.1492, 0.9395]]}, "structure_after_r2scan": {"lattice_angstrom": [[9.567, 5.524, 0.0], [-9.567, 5.524, 0.0], [0.0, 0.0, 47.238]], "sites_fractional": [["Ga", 0.9882, 0.4957, 0.5951], ["Ga", 0.1644, 0.8314, 0.5934], ["Ga", 0.0021, 0.9996, 0.5955], ["Ga", 0.1585, 0.3319, 0.5933], ["Ga", 0.3285, 0.6622, 0.593], ["Ga", 0.3331, 0.167, 0.5919], ["Ga", 0.492, 0.4991, 0.5911], ["Ga", 0.6641, 0.8281, 0.5945], ["Ga", 0.4943, 0.9948, 0.5943], ["Ga", 0.6596, 0.3327, 0.5941], ["Ga", 0.832, 0.6669, 0.5945], ["Ga", 0.8256, 0.16, 0.5936], ["N", 0.1583, 0.6604, 0.5811], ["N", 0.3319, 0.9976, 0.5795], ["N", 0.1649, 0.1688, 0.5802], ["N", 0.3241, 0.4968, 0.5789], ["N", 0.4987, 0.83, 0.5803], ["N", 0.4976, 0.3344, 0.579], ["N", 0.6649, 0.6651, 0.5806], ["N", 0.8317, 0.9964, 0.5814], ["N", 0.6603, 0.1642, 0.5816], ["N", 0.8268, 0.4989, 0.5804], ["N", 0.9979, 0.8309, 0.5805], ["N", 0.9894, 0.3296, 0.5807], ["Ga", 0.1651, 0.6656, 0.5394], ["Ga", 0.3335, 0.9995, 0.5386], ["Ga", 0.1662, 0.167, 0.5391], ["Ga", 0.3317, 0.4995, 0.5382], ["Ga", 0.5003, 0.8331, 0.5391], ["Ga", 0.5001, 0.3334, 0.5384], ["Ga", 0.6673, 0.6672, 0.539], ["Ga", 0.8336, 0.9994, 0.5395], ["Ga", 0.6655, 0.1664, 0.5394], ["Ga", 0.8327, 0.5003, 0.5392], ["Ga", 0.9998, 0.8331, 0.5393], ["Ga", 0.9986, 0.3333, 0.5392], ["N", 0.0, 0.5, 0.5254], ["N", 0.1667, 0.8333, 0.5254], ["N", 0.0, 0.0, 0.5254], ["N", 0.1667, 0.3333, 0.5254], ["N", 0.3333, 0.6667, 0.5254], ["N", 0.3333, 0.1667, 0.5254], ["N", 0.5, 0.5, 0.5254], ["N", 0.6667, 0.8333, 0.5254], ["N", 0.5, 0.0, 0.5254], ["N", 0.6667, 0.3333, 0.5254], ["N", 0.8333, 0.6667, 0.5254], ["N", 0.8333, 0.1667, 0.5254], ["Ga", 0.0, 0.5, 0.484], ["Ga", 0.1667, 0.8333, 0.484], ["Ga", 0.0, 0.0, 0.484], ["Ga", 0.1667, 0.3333, 0.484], ["Ga", 0.3333, 0.6667, 0.484], ["Ga", 0.3333, 0.1667, 0.484], ["Ga", 0.5, 0.5, 0.484], ["Ga", 0.6667, 0.8333, 0.484], ["Ga", 0.5, 0.0, 0.484], ["Ga", 0.6667, 0.3333, 0.484], ["Ga", 0.8333, 0.6667, 0.484], ["Ga", 0.8333, 0.1667, 0.484], ["N", 0.1667, 0.6667, 0.4704], ["N", 0.3333, 1.0, 0.4704], ["N", 0.1667, 0.1667, 0.4704], ["N", 0.3333, 0.5, 0.4704], ["N", 0.5, 0.8333, 0.4704], ["N", 0.5, 0.3333, 0.4704], ["N", 0.6667, 0.6667, 0.4704], ["N", 0.8333, 1.0, 0.4704], ["N", 0.6667, 0.1667, 0.4704], ["N", 0.8333, 0.5, 0.4704], ["N", 0.0, 0.8333, 0.4704], ["N", 1.0, 0.3333, 0.4704], ["Ga", 0.1667, 0.6667, 0.429], ["Ga", 0.3333, 1.0, 0.429], ["Ga", 0.1667, 0.1667, 0.429], ["Ga", 0.3333, 0.5, 0.429], ["Ga", 0.5, 0.8333, 0.429], ["Ga", 0.5, 0.3333, 0.429], ["Ga", 0.6667, 0.6667, 0.429], ["Ga", 0.8333, 1.0, 0.429], ["Ga", 0.6667, 0.1667, 0.429], ["Ga", 0.8333, 0.5, 0.429], ["Ga", 0.0, 0.8333, 0.429], ["Ga", 1.0, 0.3333, 0.429], ["N", 0.0, 0.5, 0.4155], ["N", 0.1667, 0.8333, 0.4155], ["N", 0.0, 0.0, 0.4155], ["N", 0.1667, 0.3333, 0.4155], ["N", 0.3333, 0.6667, 0.4155], ["N", 0.3333, 0.1667, 0.4155], ["N", 0.5, 0.5, 0.4155], ["N", 0.6667, 0.8333, 0.4155], ["N", 0.5, 0.0, 0.4155], ["N", 0.6667, 0.3333, 0.4155], ["N", 0.8333, 0.6667, 0.4155], ["N", 0.8333, 0.1667, 0.4155], ["Ga", 0.0, 0.5, 0.374], ["Ga", 0.1667, 0.8333, 0.374], ["Ga", 0.0, 0.0, 0.374], ["Ga", 0.1667, 0.3333, 0.374], ["Ga", 0.3333, 0.6667, 0.374], ["Ga", 0.3333, 0.1667, 0.374], ["Ga", 0.5, 0.5, 0.374], ["Ga", 0.6667, 0.8333, 0.374], ["Ga", 0.5, 0.0, 0.374], ["Ga", 0.6667, 0.3333, 0.374], ["Ga", 0.8333, 0.6667, 0.374], ["Ga", 0.8333, 0.1667, 0.374], ["N", 0.1667, 0.6667, 0.3605], ["N", 0.3333, 1.0, 0.3605], ["N", 0.1667, 0.1667, 0.3605], ["N", 0.3333, 0.5, 0.3605], ["N", 0.5, 0.8333, 0.3605], ["N", 0.5, 0.3333, 0.3605], ["N", 0.6667, 0.6667, 0.3605], ["N", 0.8333, 1.0, 0.3605], ["N", 0.6667, 0.1667, 0.3605], ["N", 0.8333, 0.5, 0.3605], ["N", 0.0, 0.8333, 0.3605], ["N", 1.0, 0.3333, 0.3605], ["H", 0.3333, 1.0, 0.3389], ["H", 0.1667, 0.1667, 0.3389], ["H", 0.3333, 0.5, 0.3389], ["H", 0.5, 0.8333, 0.3389], ["H", 0.6667, 0.6667, 0.3389], ["H", 0.6667, 0.1667, 0.3389], ["H", 0.8333, 0.5, 0.3389], ["H", 0.0, 0.8333, 0.3389], ["H", 1.0, 0.3333, 0.3389], ["Ga", 0.0081, 0.5042, 0.9989], ["Ga", 0.1695, 0.8329, 0.0037], ["Ga", 0.0086, 0.0003, 0.997], ["Ga", 0.1675, 0.3295, 0.9979], ["Ga", 0.3404, 0.6733, 0.0], ["Ga", 0.3363, 0.1676, 0.0029], ["Ga", 0.5068, 0.5066, 0.0024], ["Ga", 0.6715, 0.8345, 0.9997], ["Ga", 0.505, 0.0039, 0.0021], ["Ga", 0.6658, 0.3314, 0.9972], ["Ga", 0.835, 0.6671, 0.0027], ["Ga", 0.8419, 0.1772, 0.9968], ["N", 0.1713, 0.6669, 0.0147], ["N", 0.3373, 0.0007, 0.0154], ["N", 0.1679, 0.1672, 0.0137], ["N", 0.3337, 0.5003, 0.0122], ["N", 0.5074, 0.838, 0.0142], ["N", 0.5051, 0.3361, 0.014], ["N", 0.6719, 0.672, 0.0158], ["N", 0.8415, 0.0069, 0.0104], ["N", 0.6742, 0.1717, 0.0128], ["N", 0.8355, 0.4967, 0.012], ["N", 0.0031, 0.8356, 0.0146], ["N", 0.006, 0.3368, 0.0128], ["Ga", 0.167, 0.6658, 0.0553], ["Ga", 0.334, 0.0001, 0.056], ["Ga", 0.1658, 0.1667, 0.0547], ["Ga", 0.3321, 0.4994, 0.0542], ["Ga", 0.5011, 0.8337, 0.0551], ["Ga", 0.5016, 0.3338, 0.055], ["Ga", 0.6674, 0.668, 0.0559], ["Ga", 0.835, 0.0017, 0.0532], ["Ga", 0.6688, 0.1683, 0.0543], ["Ga", 0.8334, 0.4984, 0.0541], ["Ga", 0.0002, 0.8346, 0.0553], ["Ga", 0.0007, 0.3335, 0.0541], ["N", 0.0, 0.5, 0.0685], ["N", 0.1667, 0.8333, 0.0685], ["N", 0.0, 0.0, 0.0685], ["N", 0.1667, 0.3333, 0.0685], ["N", 0.3333, 0.6667, 0.0685], ["N", 0.3333, 0.1667, 0.0685], ["N", 0.5, 0.5, 0.0685], ["N", 0.6667, 0.8333, 0.0685], ["N", 0.5, 0.0, 0.0685], ["N", 0.6667, 0.3333, 0.0685], ["N", 0.8333, 0.6667, 0.0685], ["N", 0.8333, 0.1667, 0.0685], ["Ga", 0.0, 0.5, 0.11], ["Ga", 0.1667, 0.8333, 0.11], ["Ga", 0.0, 0.0, 0.11], ["Ga", 0.1667, 0.3333, 0.11], ["Ga", 0.3333, 0.6667, 0.11], ["Ga", 0.3333, 0.1667, 0.11], ["Ga", 0.5, 0.5, 0.11], ["Ga", 0.6667, 0.8333, 0.11], ["Ga", 0.5, 0.0, 0.11], ["Ga", 0.6667, 0.3333, 0.11], ["Ga", 0.8333, 0.6667, 0.11], ["Ga", 0.8333, 0.1667, 0.11], ["N", 0.1667, 0.6667, 0.1235], ["N", 0.3333, 1.0, 0.1235], ["N", 0.1667, 0.1667, 0.1235], ["N", 0.3333, 0.5, 0.1235], ["N", 0.5, 0.8333, 0.1235], ["N", 0.5, 0.3333, 0.1235], ["N", 0.6667, 0.6667, 0.1235], ["N", 0.8333, 1.0, 0.1235], ["N", 0.6667, 0.1667, 0.1235], ["N", 0.8333, 0.5, 0.1235], ["N", 0.0, 0.8333, 0.1235], ["N", 1.0, 0.3333, 0.1235], ["Ga", 0.1667, 0.6667, 0.1649], ["Ga", 0.3333, 1.0, 0.1649], ["Ga", 0.1667, 0.1667, 0.1649], ["Ga", 0.3333, 0.5, 0.1649], ["Ga", 0.5, 0.8333, 0.1649], ["Ga", 0.5, 0.3333, 0.1649], ["Ga", 0.6667, 0.6667, 0.1649], ["Ga", 0.8333, 1.0, 0.1649], ["Ga", 0.6667, 0.1667, 0.1649], ["Ga", 0.8333, 0.5, 0.1649], ["Ga", 0.0, 0.8333, 0.1649], ["Ga", 1.0, 0.3333, 0.1649], ["N", 0.0, 0.5, 0.1785], ["N", 0.1667, 0.8333, 0.1785], ["N", 0.0, 0.0, 0.1785], ["N", 0.1667, 0.3333, 0.1785], ["N", 0.3333, 0.6667, 0.1785], ["N", 0.3333, 0.1667, 0.1785], ["N", 0.5, 0.5, 0.1785], ["N", 0.6667, 0.8333, 0.1785], ["N", 0.5, 0.0, 0.1785], ["N", 0.6667, 0.3333, 0.1785], ["N", 0.8333, 0.6667, 0.1785], ["N", 0.8333, 0.1667, 0.1785], ["Ga", 0.0, 0.5, 0.2199], ["Ga", 0.1667, 0.8333, 0.2199], ["Ga", 0.0, 0.0, 0.2199], ["Ga", 0.1667, 0.3333, 0.2199], ["Ga", 0.3333, 0.6667, 0.2199], ["Ga", 0.3333, 0.1667, 0.2199], ["Ga", 0.5, 0.5, 0.2199], ["Ga", 0.6667, 0.8333, 0.2199], ["Ga", 0.5, 0.0, 0.2199], ["Ga", 0.6667, 0.3333, 0.2199], ["Ga", 0.8333, 0.6667, 0.2199], ["Ga", 0.8333, 0.1667, 0.2199], ["N", 0.1667, 0.6667, 0.2335], ["N", 0.3333, 1.0, 0.2335], ["N", 0.1667, 0.1667, 0.2335], ["N", 0.3333, 0.5, 0.2335], ["N", 0.5, 0.8333, 0.2335], ["N", 0.5, 0.3333, 0.2335], ["N", 0.6667, 0.6667, 0.2335], ["N", 0.8333, 1.0, 0.2335], ["N", 0.6667, 0.1667, 0.2335], ["N", 0.8333, 0.5, 0.2335], ["N", 0.0, 0.8333, 0.2335], ["N", 1.0, 0.3333, 0.2335], ["H", 0.3333, 1.0, 0.2551], ["H", 0.1667, 0.1667, 0.2551], ["H", 0.3333, 0.5, 0.2551], ["H", 0.5, 0.8333, 0.2551], ["H", 0.6667, 0.6667, 0.2551], ["H", 0.6667, 0.1667, 0.2551], ["H", 0.8333, 0.5, 0.2551], ["H", 0.0, 0.8333, 0.2551], ["H", 1.0, 0.3333, 0.2551], ["Ga", 0.3606, 0.5006, 0.9161], ["O", 0.5076, 0.7939, 0.8625], ["O", 0.1321, 0.2855, 0.9588], ["O", 0.2659, 0.2469, 0.7829], ["Ga", 0.6952, 0.3206, 0.768], ["Ga", 0.7231, 0.7124, 0.6584], ["O", 0.4989, 0.021, 0.963], ["O", 0.0355, 0.2663, 0.7649], ["Al", 0.5764, 0.8815, 0.8287], ["O", 0.2544, 0.0358, 0.9211], ["Al", 0.8976, 0.0203, 0.8422], ["O", 0.0491, 0.9911, 0.9587], ["Al", 0.5296, 0.383, 0.9438], ["O", 0.8465, 0.8022, 0.9194], ["O", 0.0175, 0.4966, 0.7879], ["O", 0.0743, 0.1194, 0.907], ["O", 0.6471, 0.4174, 0.7966], ["O", 0.8968, 0.3585, 0.8444], ["O", 0.0596, 0.0238, 0.7647], ["O", 0.8385, 0.6858, 0.9644], ["Al", 0.1123, 0.4552, 0.7651], ["Ga", 0.5156, 0.8393, 0.9399], ["Al", 0.0421, 0.856, 0.7612], ["Al", 0.1986, 0.6798, 0.9399], ["Ga", 0.4376, 0.1504, 0.7317], ["O", 0.1947, 0.3233, 0.7224], ["O", 0.6438, 0.3533, 0.633], ["O", 0.4156, 0.8855, 0.8252], ["O", 0.0533, 0.8729, 0.8791], ["O", 0.2172, 0.0122, 0.6833], ["O", 0.5484, 0.5239, 0.9649], ["O", 0.6923, 0.2518, 0.8997], ["O", 0.5468, 0.358, 0.8708], ["O", 0.7931, 0.0028, 0.7426], ["O", 0.034, 0.0002, 0.6327], ["Ga", 0.48, 0.3468, 0.6486], ["O", 0.5538, 0.7477, 0.8084], ["O", 0.3381, 0.8539, 0.9232], ["Al", 0.4428, 0.301, 0.7957], ["O", 0.3551, 0.714, 0.9621], ["Ga", 0.2163, 0.8861, 0.7064], ["O", 0.7488, 0.0315, 0.8289], ["O", 0.6409, 0.5201, 0.6701], ["O", 0.6419, 0.997, 0.921], ["O", 0.2296, 0.5816, 0.8326], ["O", 0.6777, 0.8296, 0.635], ["Al", 0.4541, 0.4438, 0.8575], ["O", 0.4963, 0.9557, 0.6336], ["O", 0.73, 0.4843, 0.7418], ["O", 0.5139, 0.7711, 0.725], ["O", 0.5295, 0.6873, 0.9147], ["Ga", 0.0449, 0.5274, 0.8249], ["O", 0.3025, 0.5413, 0.7671], ["O", 0.7706, 0.7988, 0.692], ["O", 0.2097, 0.7558, 0.872], ["O", 0.5206, 0.279, 0.7022], ["O", 0.4003, 0.9716, 0.7254], ["Ga", 0.9947, 0.7944, 0.816], ["O", 0.3622, 0.3372, 0.9282], ["O", 0.4957, 0.4894, 0.7167], ["Ga", 0.6646, 0.9831, 0.6498], ["O", 0.0724, 0.4902, 0.7298], ["Al", 0.7694, 0.206, 0.8256], ["O", 0.2781, 0.1617, 0.7307], ["O", 0.6147, 0.607, 0.868], ["O", 0.2049, 0.8524, 0.6319], ["Ga", 0.3104, 0.4842, 0.651], ["O", 0.8154, 0.1493, 0.6344], ["Ga", 0.9991, 0.8035, 0.944], ["Al", 0.6277, 0.7646, 0.8822], ["Al", 0.1668, 0.0679, 0.7985], ["O", 0.813, 0.4713, 0.689], ["Al", 0.5595, 0.2061, 0.8745], ["O", 0.8527, 0.2355, 0.9581], ["O", 0.6516, 0.5206, 0.9209], ["O", 0.4612, 0.4923, 0.6293], ["Al", 0.3302, 0.9868, 0.9493], ["Ga", 0.7108, 0.8906, 0.7137], ["O", 0.1359, 0.3613, 0.6318], ["Ga", 0.426, 0.575, 0.799], ["Ga", 0.3466, 0.3113, 0.7058], ["O", 0.0629, 0.7086, 0.9185], ["O", 0.977, 0.331, 0.6863], ["O", 0.1517, 0.8945, 0.7929], ["O", 0.5004, 0.2109, 0.7674], ["Ga", 0.7148, 0.5778, 0.7737], ["O", 0.61, 0.176, 0.8403], ["O", 0.7608, 0.214, 0.7888], ["Ga", 0.1075, 0.2697, 0.8831], ["Al", 0.6926, 0.6798, 0.9436], ["Al", 0.6906, 0.5154, 0.8861], ["O", 0.3974, 0.0529, 0.8718], ["O", 0.2784, 0.5423, 0.6842], ["Ga", 0.1925, 0.0159, 0.6469], ["Al", 0.0244, 0.6985, 0.8791], ["Al", 0.4604, 0.8755, 0.7063], ["O", 0.3258, 0.3266, 0.6682], ["O", 0.8288, 0.6579, 0.6344], ["Al", 0.045, 0.3711, 0.9417], ["O", 0.9947, 0.6618, 0.8383], ["Al", 0.9528, 0.938, 0.8961], ["Al", 0.1426, 0.4246, 0.7041], ["O", 0.6294, 0.3049, 0.9572], ["O", 0.0178, 0.1879, 0.8513], ["Ga", 0.8448, 0.1675, 0.7585], ["O", 0.3245, 0.6613, 0.6321], ["O", 0.8866, 0.7298, 0.7816], ["O", 0.7779, 0.2685, 0.7371], ["O", 0.6517, 0.8053, 0.9613], ["Al", 0.7895, 0.4925, 0.652], ["O", 0.3324, 0.1502, 0.9645], ["O", 0.3561, 0.1665, 0.6303], ["O", 0.9897, 0.3276, 0.9035], ["O", 0.3045, 0.4131, 0.8783], ["O", 0.2137, 0.5264, 0.9237], ["Ga", 0.8693, 0.3657, 0.8839], ["Al", 0.3277, 0.8107, 0.6467], ["O", 0.3417, 0.1415, 0.8176], ["Ga", 0.2561, 0.9163, 0.8944], ["O", 0.0804, 0.7964, 0.7311], ["Al", 0.1961, 0.1534, 0.9391], ["Ga", 0.8942, 0.4067, 0.713], ["O", 0.8588, 0.5325, 0.8829], ["Al", 0.3276, 0.7378, 0.8506], ["O", 0.1761, 0.83, 0.9644], ["O", 0.3149, 0.8108, 0.6834], ["O", 0.5525, 0.5806, 0.7698], ["Ga", 0.965, 0.322, 0.6482], ["Ga", 0.4158, 0.045, 0.8323], ["Ga", 0.4523, 0.594, 0.7398], ["Al", 0.1574, 0.2003, 0.7518], ["O", 0.6253, 0.9655, 0.6875], ["O", 0.4298, 0.4336, 0.8207], ["O", 0.809, 0.9039, 0.8717], ["O", 0.0561, 0.5203, 0.9607], ["O", 0.0028, 0.9682, 0.8226], ["Al", 0.646, 0.4613, 0.7072], ["O", 0.9285, 0.4601, 0.6341], ["Ga", 0.6767, 0.159, 0.9392]]}, "definitions": "The barrier for holes is the channel's valence edge less the insulator's, and that for electrons is the insulator's conduction edge less the channel's. By our own rule, the glass's valence edge passes over one filled level for every 20 anions, which in oxides usually puts it 0.2 to 0.7 eV under the highest, and with nitrogen can put it further. Its conduction edge passes over up to as many empty levels that are spread over fewer than ten atoms.", "notes_on_the_results": {"known_limit": "Against 12 measured cases on GaN and SiC, ten of this method's conduction edges were within about 0.8 eV, as often high as low. MgO's was about 3 eV too low, and that of an oxide of Al and Ti 1.5 eV too high. So a change in the barrier for electrons between insulators was no better than predicting none. "}, "run_times": ["r²SCAN and HSE06 on the channel's crystal (4 atoms): 11 s on 16 vCPUs (Intel Xeon).", "melt, quench and vibrations of the glass with PET-MAD, 6 runs (125 atoms): 2,563 to 3,198 s each on 4 vCPUs (AMD EPYC).", "r²SCAN relaxation of the glass in the DFT code, 6 runs (125 atoms): 83 to 258 s each on 16 vCPUs (AMD EPYC).", "levels of the glass in the DFT code, once with HSE06 and twice with dielectric-dependent PBE0, 6 runs (125 atoms): 264 to 330 s each on 16 vCPUs (AMD EPYC).", "melt and quench of the insulator on the channel with PET-MAD, 10 runs (307 atoms): 721 to 1,979 s each on 16 vCPUs (AMD EPYC, Intel Xeon).", "r²SCAN relaxation of the stack in the DFT code, 10 runs (397 atoms): 374 to 680 s each on 16 vCPUs (AMD EPYC, Intel Xeon)."]}